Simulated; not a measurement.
{"film": "fluorosilicate glass (SiOF) with 7% F", "guest": "Ca", "charge": "+2", "method": "Plane-wave PAW DFT in our DFT code, at Γ, in fixed periodic cells with one added atom of the guest. Many starts were proposed by a learned potential, and r²SCAN found every structure here, with a cutoff of 330 eV, coarse grids and a held total spin. Energies are single points at those structures, with a free spin and the program's search for lower electronic states, in r²SCAN, r²SCAN+rVV10 and PBEsol at 570 eV, and in HSE06 and DD-PBE0 at 510 eV. (The cutoffs are smooth, and the program's warnings quote their upper ends, 10% higher.) Another method may prefer another site, spin or path than r²SCAN's. DD-PBE0 is PBE0 with 1/ε∞ of exact exchange, here 0.48. A full shell with a wide gap was tested for a magnetic state only in r²SCAN. There is no spin–orbit coupling, and no thermal or zero-point term. A cell's highest filled and lowest empty Kohn–Sham levels are given where they lie at the guest, shifted for its images, which can put them outside the gap.", "cells": "The film is modelled by 5 periodic cells, with no surface, which were chosen from 12 for a low energy and a wide gap. Each was built from chosen groups, with no dangling bond, by Wooten, Winer and Weaire's bond switching on our own rough springs, at a chosen 2.1 g/cm³, so its chemistry is assumed, and a deposited film has more defects. The learned potential PET-MAD-S 1.6 then relaxed each, with or without a brief anneal, and kept whichever of 50 or more local disturbances lowered it, and r²SCAN+rVV10 relaxed it to zero stress. This record uses 3 of them.", "check_against_measurements": "This film and charge haven't been checked. In the method's main check, which it missed, singly charged ions' barriers in SiO₂ and As₂Se₃ were about a quarter too low. Six looser comparisons were from 56% too low to 31% too high, and four disputed or doubtful measurements were missed by factors of 2 to 9.", "known_errors": "Cells' barriers scatter by a median 21% of their mean. A missed chain leaves a barrier too high, and a missed site too low. Searched twice as hard from another seed, 11 barriers under 2.8 eV moved by a mean of 7% (37% at worst). Higher ones are usually too high: 11 moved by a mean of 12% (39% at worst), mostly downwards. The RPA, at r²SCAN's structures, differed from 113 full shells' barriers by a mean of 4%, and VASP's r²SCAN from 14 barriers by 1%. In cells four times as large, 9 barriers at charge +1 moved by a mean of 1.4%, and 3 other saddles weren't found again. Real films have rarer and deeper traps, and other defects, than a few small cells do.", "film_alone": {"atoms_in_a_cell": {"Si": 36, "F": 8, "O": 68}, "density_g_per_cm3": 2.2, "r²SCAN_permittivity_at_Γ_as_a_median_of_three_cells": {"static": 3.58, "optical": 2.07}, "gap_at_Γ_eV": {"r²SCAN": 6.57, "r²SCAN+rVV10": 6.45, "PBEsol": 5.86, "HSE06": 7.68, "DD-PBE0": 10.86}}, "definitions": "A cell's barrier is the highest top on the lowest chain of hops found that takes the guest from its lowest site to a site at least 10 Å away, and counts from the lowest site. The search, in r²SCAN, pulled the guest from the low sites in many directions, ran elastic bands between some of them, converged the saddles that mattered, and relaxed to both sides of each. The other methods were run only at the first site and r²SCAN's one or two highest tops, so they can miss their own highest. It's that atom's own barrier, with no field and no other defect. The charge is the whole cell's, and the barrier has no correction for its images. The film's strain energy is that of its atoms as they stand, with the guest taken away, over the untouched film. Its lasting change compares the last site with the first, each emptied and relaxed. Two of the film's atoms count as bonded up to 0.33 Å over their covalent radii's sum, unless both are Si, Ge, B or P and they share two or more N, O or C neighbours. A bond is listed as broken or made only if their distance also changes by over 0.5 Å, and a metal's contacts with metals, Si or Ge aren't listed.", "this_charge's_mean_energy_over_the_stablest_at_mid-gap_eV": {"r²SCAN": 0.0, "HSE06": 0.0}, "mean_barrier_eV": {"r²SCAN": 0.96, "r²SCAN+rVV10": 0.97, "PBEsol": 0.89, "HSE06": 0.93, "DD-PBE0": 0.98}, "methods_spread_percent_of_r²SCAN's": 9, "methods_agree_on_the_cells'_order": false, "rates": {"about": "log₁₀ of the rate a second of such a move, from each method's mean barrier, with an assumed prefactor of 10¹³ a second, no field, and the film and the charge unchanged. An error of 0.2 eV is 1.5 powers of ten at 400 °C.", "100 °C": {"r²SCAN": 0.0, "r²SCAN+rVV10": -0.1, "PBEsol": 1.0, "HSE06": 0.4, "DD-PBE0": -0.2, "r²SCAN's_slowest_and_fastest_cells": [-1.8, 1.3]}, "400 °C": {"r²SCAN": 5.8, "r²SCAN+rVV10": 5.7, "PBEsol": 6.3, "HSE06": 6.0, "DD-PBE0": 5.7, "r²SCAN's_slowest_and_fastest_cells": [4.8, 6.5]}}, "by_cell": {"cell 1": {"search": "200 pulls and 16 bands met 37 sites and 18 converged saddles, in 6,108 force calls, of which the last 3,659 gained little or nothing.", "barrier_eV": {"r²SCAN": 0.87, "r²SCAN+rVV10": 0.85, "PBEsol": 0.74, "HSE06": 0.9, "DD-PBE0": 0.93}, "r²SCAN": {"lowest_site": {"film's_bonds_changed": "none", "neighbours_Å": "O 2.31, O 2.33, F 2.35, O 2.55, O 2.66", "guest's_Bader_charge_e": 1.74, "cell's_moment_μB": 0, "film's_strain_energy_eV": 1.44, "atoms_within_3.6_Å_of_the_guest_xyz": "O -1.90 1.31 -0.13; O 0.68 -2.23 0.01; F 0.77 0.31 2.21; O -1.31 -1.67 1.41; O -1.93 -0.65 -1.71; F 1.30 1.62 -2.23; O 2.60 -1.06 -1.22; Si -2.55 0.87 -1.59; Si -0.49 -3.01 0.90; Si 2.34 -2.27 -0.17"}, "highest_top": {"distance_from_the_lowest_site_Å": 7.2, "film's_bonds_changed_since_then": "none", "neighbours_Å": "O 2.26, O 2.27, O 2.35, O 2.41, O 2.58", "guest's_Bader_charge_e": 1.7, "cell's_moment_μB": 0, "lowest_empty_level": {"over_the_film's_valence_edge_eV": 4.09, "share_on_the_guest": 0.43}, "film's_strain_energy_eV": 1.82, "atoms_within_3.6_Å_of_the_guest_xyz": "O 2.11 0.36 0.72; O -1.39 -1.56 -0.91; O 0.30 2.01 1.17; O -2.13 0.87 -0.72; O -0.14 -2.28 1.20; Si 1.78 1.60 1.78; Si -2.54 -0.52 -1.51; Si -1.19 -2.89 0.07; F 1.34 -1.99 -2.34; Si 3.51 -0.20 0.04"}, "hops": [{"top_eV": 0.8, "neighbours_at_the_top_Å": "F 2.25, O 2.26, O 2.27, F 2.28, O 2.42", "next_site_eV": 0.16, "neighbours_there_Å": "F 2.30, O 2.37, O 2.42, O 2.47, O 2.54", "guest_moves_Å": 5.4, "film's_largest_move_Å": 0.4, "lesser_sites_passed": 2}, {"top_eV": 0.87, "neighbours_at_the_top_Å": "O 2.26, O 2.27, O 2.35, O 2.41, O 2.58", "next_site_eV": 0.53, "neighbours_there_Å": "O 2.33, O 2.38, O 2.41, O 2.42, O 2.51", "guest_moves_Å": 3.8, "film's_largest_move_Å": 0.5}, {"top_eV": 0.71, "neighbours_at_the_top_Å": "O 2.38, O 2.42, O 2.47, O 2.84, O 2.93", "next_site_eV": 0.64, "neighbours_there_Å": "O 2.49, O 2.54, O 2.63, O 2.64, O 2.66, O 2.69, O 2.77", "guest_moves_Å": 1.7, "film's_largest_move_Å": 0.5}], "film's_bonds_changed_at_the_end": "none", "lasting_change_in_the_film_eV": 0.0}}, "cell 2": {"search": "127 pulls and 8 bands met 38 sites and 20 converged saddles, in 4,653 force calls, of which the last 3,806 gained little or nothing.", "barrier_eV": {"r²SCAN": 1.09, "r²SCAN+rVV10": 1.09, "PBEsol": 1.08, "HSE06": 1.08, "DD-PBE0": 1.12}, "r²SCAN": {"lowest_site": {"film's_bonds_changed": "none", "neighbours_Å": "F 2.32, O 2.33, O 2.36, O 2.38, F 2.69, O 2.87", "guest's_Bader_charge_e": 1.73, "cell's_moment_μB": 0, "film's_strain_energy_eV": 1.53, "atoms_within_3.6_Å_of_the_guest_xyz": "F 1.35 -1.54 -1.09; O 1.94 0.29 1.26; O -2.35 -0.11 -0.23; O -1.13 -1.79 1.10; F 0.01 0.20 2.69; O -1.48 1.25 -2.12; Si -2.68 -1.39 0.75; O 2.78 1.03 -1.04; Si 1.60 0.34 2.88; Si -2.92 0.76 -1.50; Si 3.33 0.55 0.39; Si 1.60 -1.66 -2.71"}, "highest_top": {"distance_from_the_lowest_site_Å": 2.1, "film's_bonds_changed_since_then": "none", "neighbours_Å": "F 2.18, O 2.40, O 2.41, O 2.67", "guest's_Bader_charge_e": 1.76, "cell's_moment_μB": 0, "lowest_empty_level": {"over_the_film's_valence_edge_eV": 3.69, "share_on_the_guest": 0.62}, "film's_strain_energy_eV": 1.44, "atoms_within_3.6_Å_of_the_guest_xyz": "F 1.35 -0.45 1.65; O -1.22 -0.80 -1.91; O -0.01 -2.37 -0.43; O -2.22 -1.46 0.35; Si -1.54 -2.11 -0.99; O 2.99 -0.30 -0.21; Si 2.98 -0.29 1.42; F -0.76 -0.07 3.27"}, "hops": [{"top_eV": 1.09, "neighbours_at_the_top_Å": "F 2.18, O 2.40, O 2.41, O 2.67", "next_site_eV": 0.3, "neighbours_there_Å": "F 2.25, O 2.41, O 2.61, O 2.72, F 2.76, O 2.81, O 2.83", "guest_moves_Å": 4.4, "film's_largest_move_Å": 0.4}, {"top_eV": 0.6, "neighbours_at_the_top_Å": "F 2.21, O 2.39, F 2.41, O 3.01", "next_site_eV": 0.17, "neighbours_there_Å": "O 2.35, F 2.36, O 2.39, O 2.65, O 2.65, F 2.68", "guest_moves_Å": 2.1, "film's_largest_move_Å": 0.4}, {"top_eV": 0.92, "neighbours_at_the_top_Å": "O 2.35, O 2.38, O 2.41, F 2.46, O 2.47, F 2.71", "next_site_eV": 0.07, "neighbours_there_Å": "F 2.26, F 2.37, O 2.40, O 2.52, O 2.53, O 2.56", "guest_moves_Å": 4.9, "film's_largest_move_Å": 0.5, "lesser_sites_passed": 2}, {"top_eV": 0.88, "neighbours_at_the_top_Å": "F 2.10, O 2.24, O 2.32, O 2.69, O 2.80", "next_site_eV": 0.47, "neighbours_there_Å": "F 2.29, O 2.40, O 2.42, O 2.68, O 2.78", "guest_moves_Å": 2.8, "film's_largest_move_Å": 0.8}, {"top_eV": 0.84, "neighbours_at_the_top_Å": "F 2.31, O 2.52, F 2.53, O 2.76", "next_site_eV": 0.21, "neighbours_there_Å": "O 2.45, O 2.47, O 2.59, O 2.60, F 2.67, F 2.82, O 2.83", "guest_moves_Å": 3.4, "film's_largest_move_Å": 0.3}], "film's_bonds_changed_at_the_end": "none", "lasting_change_in_the_film_eV": 0.0}}, "cell 3": {"search": "189 pulls and 16 bands met 39 sites and 12 converged saddles, in 4,986 force calls, of which the last 3,675 gained little or nothing.", "barrier_eV": {"r²SCAN": 0.92, "r²SCAN+rVV10": 0.95, "PBEsol": 0.86, "HSE06": 0.82, "DD-PBE0": 0.89}, "r²SCAN": {"lowest_site": {"film's_bonds_changed": "none", "neighbours_Å": "F 2.26, F 2.37, F 2.38, O 2.39, O 2.40, O 2.52, O 2.65", "guest's_Bader_charge_e": 1.71, "cell's_moment_μB": 0, "film's_strain_energy_eV": 1.54, "atoms_within_3.6_Å_of_the_guest_xyz": "F -1.36 1.78 0.26; F -0.04 -2.33 0.40; F 1.86 -1.16 -0.93; O 1.37 0.97 1.70; O 1.48 1.75 -0.72; O 0.06 -0.47 -2.48; O -2.17 -0.63 -1.37; Si 2.12 2.10 0.77; Si 1.20 -1.64 -2.34; Si -1.54 -0.58 -2.87; Si -2.86 1.90 0.89; Si 1.61 0.19 3.16"}, "highest_top": {"distance_from_the_lowest_site_Å": 5.8, "film's_bonds_changed_since_then": "none", "neighbours_Å": "F 2.26, O 2.44, O 2.45, O 2.50, F 2.52", "guest's_Bader_charge_e": 1.76, "cell's_moment_μB": 0, "lowest_empty_level": {"over_the_film's_valence_edge_eV": 3.6, "share_on_the_guest": 0.62}, "film's_strain_energy_eV": 1.52, "atoms_within_3.6_Å_of_the_guest_xyz": "F 1.08 -1.97 0.22; O 0.22 2.15 -1.13; O -1.55 0.54 1.82; O 2.20 0.61 -1.03; F -2.29 0.98 -0.43; Si -2.30 1.74 0.99; Si 1.51 1.70 -2.07; O -1.23 2.92 0.84; O 0.95 0.82 -3.28; Si -0.35 3.51 -0.38"}, "hops": [{"top_eV": 0.8, "neighbours_at_the_top_Å": "F 2.18, O 2.27, F 2.36, O 2.38, O 2.51, O 2.65", "next_site_eV": 0.53, "neighbours_there_Å": "F 2.25, O 2.29, F 2.38, O 2.48, O 2.57", "guest_moves_Å": 3.0, "film's_largest_move_Å": 0.5, "lesser_sites_passed": 1}, {"top_eV": 0.92, "neighbours_at_the_top_Å": "F 2.26, O 2.44, O 2.45, O 2.50, F 2.52", "next_site_eV": 0.04, "neighbours_there_Å": "F 2.23, F 2.23, O 2.35, O 2.46, O 2.48, O 2.49", "guest_moves_Å": 5.9, "film's_largest_move_Å": 0.5, "lesser_sites_passed": 3}, {"top_eV": 0.46, "neighbours_at_the_top_Å": "F 2.24, O 2.36, F 2.39, O 2.41, O 2.69, O 2.86", "next_site_eV": 0.11, "neighbours_there_Å": "F 2.31, O 2.44, O 2.49, O 2.50, O 2.56, O 2.59, O 2.61", "guest_moves_Å": 2.6, "film's_largest_move_Å": 0.6}], "film's_bonds_changed_at_the_end": "none", "lasting_change_in_the_film_eV": 0.0}}}, "run_times": ["further relaxations at one charge, in r²SCAN at the searches' cutoff, in our DFT code, 3 runs (113 atoms): 1,686 to 3,649 s each on 8 vCPUs (AMD EPYC 9755, Intel Xeon).", "a stretch of the search for hops, in r²SCAN at the searches' cutoff, in our DFT code, 7 runs (113 atoms): 1,441 to 7,907 s each on 16 vCPUs (AMD EPYC 9755, Intel Xeon).", "single points in r²SCAN, with the search for lower states, in our DFT code, 7 runs (112 to 113 atoms): 166 to 911 s each on 8 vCPUs (AMD EPYC, Intel Xeon).", "single points in r²SCAN, then r²SCAN+rVV10, then PBEsol, with the search for lower states, in our DFT code, 9 runs (113 atoms): 55 to 242 s each on 8 vCPUs (AMD EPYC, Intel Xeon).", "single points in HSE06, then DD-PBE0, with the search for lower states, in our DFT code, 6 runs (113 atoms): 15 to 19 s each on one H100.", "relaxations of the film with the guest taken out, in r²SCAN at the searches' cutoff, in our DFT code, 3 runs (112 atoms): 142 to 265 s each on 4 vCPUs (AMD EPYC, Intel Xeon).", "bands that could complete a lower chain, in r²SCAN at the searches' cutoff, in our DFT code (113 atoms): 26 s on one H100.", "single points in HSE06, then DD-PBE0, with the search for lower states, in our DFT code, 3 runs (113 atoms): 212 to 305 s each on 16 vCPUs (Intel Xeon)."]}